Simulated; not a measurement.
{"material": "amorphous Ta₀.₇Sm₀.₃O₂.₂ on 4H-SiC", "family": "amorphous insulators on GaN and silicon carbide", "design": {"channel": "4H-SiC", "host": "Ta", "guest": "Sm", "share": 0.3, "nitrogen": 0}, "what": "one periodic stack of amorphous Ta₀.₇Sm₀.₃O₂.₂ and 4H-SiC(0001), with two interfaces", "formula": "Sm9Ta21C120H24O78Si120", "method": "Quenched from the melt with the learned potential PET-MAD, and partly relaxed in r²SCAN (our DFT code) with the channel's inner planes held. The barriers use this stack's line-up, HSE06 edges for the channel, and dielectric-dependent PBE0 edges for the vibrating glass. The channel is two mirrored halves, whose backs are capped with hydrogen and face each other across a gap.", "check_against_measurements": {"summary": "Barriers for holes were compared with 18 photoemission values from three groups, mostly of simple oxides on GaN. A change of insulator within one group's values was 0.63 eV off, against 1.03 eV for predicting no change, but among the metal oxides alone it was hardly better than predicting no change. Barriers for electrons failed the same check (1.6 eV off, no better than no change), and oxynitrides, the interface's own dipole and the other properties are unchecked.", "properties": {"barrier for holes": {"bar": "missed, with an error in a change of 0.63 eV, where 0.5 was allowed and predicting no change gives 1.03", "least_change_taken_as_resolved": "0.65 eV"}}, "failed": {"barrier for electrons": "an error in a change of 1.63 eV, against a bar of 0.50 and 1.60 for predicting no change"}}, "known_limit": "Against 12 measured cases on GaN and SiC, ten of this method's conduction edges were within about 0.8 eV, as often high as low. MgO's was about 3 eV too low, and that of an oxide of Al and Ti 1.5 eV too high. So a change in the barrier for electrons between insulators was no better than predicting none. Where our DFT code holds a lanthanide's 4f shell in the core, it uses pslibrary's PAW files with an added f projector. That projector was set by agreement with VASP, so a repeat in VASP isn't wholly independent.", "caveats": ["The learned potential treated Sm as Y. DFT has Sm with its 4f shell in the core, so the edges leave out any 4f levels.", "By our own rule, a cell is partly crystallised if its cations' strongest Bragg peak is over half a perfect crystal's. Glassy ones have 0.15 to 0.4 of it, and some lie between.", "The hybrid's gaps of these glasses can miss those of real films by about 2 eV either way. Silica's is 9.9 eV against a measured 8.9 (Afanas'ev and Stesmans, 2000), and MgO's barriers on GaN are 2.3 eV for holes and 0.1 for electrons, against a measured 1.2 and 2.8 (Supardan and colleagues, 2019)."], "quench_ps": 13.8, "partly_crystallised": false, "strongest_bragg_peak_of_the_cations": 0.301, "barriers_ev": {"electrons": 0.499, "holes": 2.08}, "r2scan_gap_at_one_k_point_ev": 2.339, "largest_force_left_ev_angstrom": 0.034, "structure_from_learned_potential": {"lattice_angstrom": [[9.228, 5.328, 0.0], [-9.228, 5.328, 0.0], [0.0, 0.0, 46.046]], "sites_fractional": [["Si", 0.0016, 0.505, 0.5954], ["Si", 0.1672, 0.8372, 0.5945], ["Si", 0.997, 0.0011, 0.5958], ["Si", 0.166, 0.3387, 0.5959], ["Si", 0.3351, 0.6709, 0.5953], ["Si", 0.337, 0.1723, 0.5964], ["Si", 0.4972, 0.5046, 0.5968], ["Si", 0.6679, 0.8373, 0.595], ["Si", 0.5014, 0.0075, 0.5962], ["Si", 0.6666, 0.3357, 0.5954], ["Si", 0.8333, 0.6695, 0.5945], ["Si", 0.8331, 0.1703, 0.596], ["C", 0.168, 0.6703, 0.5817], ["C", 0.3334, 0.0039, 0.582], ["C", 0.1666, 0.1692, 0.5833], ["C", 0.3327, 0.5032, 0.5815], ["C", 0.5017, 0.8389, 0.5823], ["C", 0.5009, 0.3391, 0.5821], ["C", 0.666, 0.6689, 0.5821], ["C", 0.8332, 0.0032, 0.5816], ["C", 0.6674, 0.1702, 0.5814], ["C", 0.8341, 0.5029, 0.582], ["C", 0.9999, 0.8363, 0.5813], ["C", 0.9999, 0.3377, 0.5819], ["Si", 0.1669, 0.6669, 0.5405], ["Si", 0.3335, 0.0009, 0.5408], ["Si", 0.1667, 0.167, 0.5413], ["Si", 0.3331, 0.5003, 0.5407], ["Si", 0.5005, 0.8346, 0.5409], ["Si", 0.5, 0.3345, 0.541], ["Si", 0.6662, 0.6666, 0.5407], ["Si", 0.8332, 0.0005, 0.5406], ["Si", 0.6667, 0.1671, 0.5407], ["Si", 0.8333, 0.5001, 0.5406], ["Si", 0.9999, 0.8341, 0.5404], ["Si", 1.0, 0.3343, 0.5408], ["C", 0.1667, 0.5, 0.5269], ["C", 0.3333, 0.8333, 0.5269], ["C", 0.1667, 1.0, 0.5269], ["C", 0.3333, 0.3333, 0.5269], ["C", 0.5, 0.6667, 0.5269], ["C", 0.5, 0.1667, 0.5269], ["C", 0.6667, 0.5, 0.5269], ["C", 0.8333, 0.8333, 0.5269], ["C", 0.6667, 1.0, 0.5269], ["C", 0.8333, 0.3333, 0.5269], ["C", 0.0, 0.6667, 0.5269], ["C", 0.0, 0.1667, 0.5269], ["Si", 0.1667, 0.5, 0.4858], ["Si", 0.3333, 0.8333, 0.4858], ["Si", 0.1667, 1.0, 0.4858], ["Si", 0.3333, 0.3333, 0.4858], ["Si", 0.5, 0.6667, 0.4858], ["Si", 0.5, 0.1667, 0.4858], ["Si", 0.6667, 0.5, 0.4858], ["Si", 0.8333, 0.8333, 0.4858], ["Si", 0.6667, 1.0, 0.4858], ["Si", 0.8333, 0.3333, 0.4858], ["Si", 0.0, 0.6667, 0.4858], ["Si", 0.0, 0.1667, 0.4858], ["C", 0.1667, 0.6667, 0.4721], ["C", 0.3333, 0.0, 0.4721], ["C", 0.1667, 0.1667, 0.4721], ["C", 0.3333, 0.5, 0.4721], ["C", 0.5, 0.8333, 0.4721], ["C", 0.5, 0.3333, 0.4721], ["C", 0.6667, 0.6667, 0.4721], ["C", 0.8333, 0.0, 0.4721], ["C", 0.6667, 0.1667, 0.4721], ["C", 0.8333, 0.5, 0.4721], ["C", 0.0, 0.8333, 0.4721], ["C", 0.0, 0.3333, 0.4721], ["Si", 0.1667, 0.6667, 0.4311], ["Si", 0.3333, 0.0, 0.4311], ["Si", 0.1667, 0.1667, 0.4311], ["Si", 0.3333, 0.5, 0.4311], ["Si", 0.5, 0.8333, 0.4311], ["Si", 0.5, 0.3333, 0.4311], ["Si", 0.6667, 0.6667, 0.4311], ["Si", 0.8333, 0.0, 0.4311], ["Si", 0.6667, 0.1667, 0.4311], ["Si", 0.8333, 0.5, 0.4311], ["Si", 0.0, 0.8333, 0.4311], ["Si", 0.0, 0.3333, 0.4311], ["C", 1.0, 0.5, 0.4176], ["C", 0.1667, 0.8333, 0.4176], ["C", 0.0, 0.0, 0.4176], ["C", 0.1667, 0.3333, 0.4176], ["C", 0.3333, 0.6667, 0.4176], ["C", 0.3333, 0.1667, 0.4176], ["C", 0.5, 0.5, 0.4176], ["C", 0.6667, 0.8333, 0.4176], ["C", 0.5, 1.0, 0.4176], ["C", 0.6667, 0.3333, 0.4176], ["C", 0.8333, 0.6667, 0.4176], ["C", 0.8333, 0.1667, 0.4176], ["Si", 1.0, 0.5, 0.3764], ["Si", 0.1667, 0.8333, 0.3764], ["Si", 0.0, 0.0, 0.3764], ["Si", 0.1667, 0.3333, 0.3764], ["Si", 0.3333, 0.6667, 0.3764], ["Si", 0.3333, 0.1667, 0.3764], ["Si", 0.5, 0.5, 0.3764], ["Si", 0.6667, 0.8333, 0.3764], ["Si", 0.5, 1.0, 0.3764], ["Si", 0.6667, 0.3333, 0.3764], ["Si", 0.8333, 0.6667, 0.3764], ["Si", 0.8333, 0.1667, 0.3764], ["C", 0.1667, 0.6667, 0.3627], ["C", 0.3333, 0.0, 0.3627], ["C", 0.1667, 0.1667, 0.3627], ["C", 0.3333, 0.5, 0.3627], ["C", 0.5, 0.8333, 0.3627], ["C", 0.5, 0.3333, 0.3627], ["C", 0.6667, 0.6667, 0.3627], ["C", 0.8333, 0.0, 0.3627], ["C", 0.6667, 0.1667, 0.3627], ["C", 0.8333, 0.5, 0.3627], ["C", 0.0, 0.8333, 0.3627], ["C", 0.0, 0.3333, 0.3627], ["H", 0.1667, 0.6667, 0.3395], ["H", 0.3333, 0.0, 0.3395], ["H", 0.1667, 0.1667, 0.3395], ["H", 0.3333, 0.5, 0.3395], ["H", 0.5, 0.8333, 0.3395], ["H", 0.5, 0.3333, 0.3395], ["H", 0.6667, 0.6667, 0.3395], ["H", 0.8333, 0.0, 0.3395], ["H", 0.6667, 0.1667, 0.3395], ["H", 0.8333, 0.5, 0.3395], ["H", 0.0, 0.8333, 0.3395], ["H", 0.0, 0.3333, 0.3395], ["Si", 0.0001, 0.4984, 0.9995], ["Si", 0.1655, 0.8364, 0.9981], ["Si", 0.9961, 0.0011, 0.9993], ["Si", 0.1643, 0.3321, 0.0003], ["Si", 0.3382, 0.6728, 0.0006], ["Si", 0.3322, 0.1693, 0.9994], ["Si", 0.4978, 0.4992, 0.0007], ["Si", 0.6655, 0.8297, 0.0012], ["Si", 0.5021, 0.9996, 0.9999], ["Si", 0.6704, 0.335, 0.9989], ["Si", 0.8291, 0.6653, 0.0011], ["Si", 0.8331, 0.1687, 0.002], ["C", 0.1669, 0.6684, 0.0123], ["C", 0.3344, 0.002, 0.0124], ["C", 0.1645, 0.1651, 0.0135], ["C", 0.3319, 0.5011, 0.0136], ["C", 0.5022, 0.8354, 0.0146], ["C", 0.5014, 0.3334, 0.0128], ["C", 0.6636, 0.6644, 0.015], ["C", 0.8314, 0.9995, 0.0138], ["C", 0.6657, 0.1681, 0.0136], ["C", 0.8347, 0.5005, 0.0133], ["C", 0.9977, 0.8345, 0.0128], ["C", 0.9999, 0.3342, 0.0146], ["Si", 0.1665, 0.667, 0.0541], ["Si", 0.3335, 0.0004, 0.054], ["Si", 0.1661, 0.1659, 0.0545], ["Si", 0.333, 0.5003, 0.0546], ["Si", 0.5003, 0.8336, 0.0551], ["Si", 0.5005, 0.3331, 0.0543], ["Si", 0.6659, 0.6662, 0.0553], ["Si", 0.8333, 0.9998, 0.0549], ["Si", 0.6661, 0.167, 0.0547], ["Si", 0.8336, 0.4998, 0.0545], ["Si", 0.9999, 0.8339, 0.0542], ["Si", 0.0003, 0.3339, 0.055], ["C", 0.1667, 0.5, 0.0682], ["C", 0.3333, 0.8333, 0.0682], ["C", 0.1667, 1.0, 0.0682], ["C", 0.3333, 0.3333, 0.0682], ["C", 0.5, 0.6667, 0.0682], ["C", 0.5, 0.1667, 0.0682], ["C", 0.6667, 0.5, 0.0682], ["C", 0.8333, 0.8333, 0.0682], ["C", 0.6667, 1.0, 0.0682], ["C", 0.8333, 0.3333, 0.0682], ["C", 0.0, 0.6667, 0.0682], ["C", 0.0, 0.1667, 0.0682], ["Si", 0.1667, 0.5, 0.1094], ["Si", 0.3333, 0.8333, 0.1094], ["Si", 0.1667, 1.0, 0.1094], ["Si", 0.3333, 0.3333, 0.1094], ["Si", 0.5, 0.6667, 0.1094], ["Si", 0.5, 0.1667, 0.1094], ["Si", 0.6667, 0.5, 0.1094], ["Si", 0.8333, 0.8333, 0.1094], ["Si", 0.6667, 1.0, 0.1094], ["Si", 0.8333, 0.3333, 0.1094], ["Si", 0.0, 0.6667, 0.1094], ["Si", 0.0, 0.1667, 0.1094], ["C", 0.1667, 0.6667, 0.1231], ["C", 0.3333, 0.0, 0.1231], ["C", 0.1667, 0.1667, 0.1231], ["C", 0.3333, 0.5, 0.1231], ["C", 0.5, 0.8333, 0.1231], ["C", 0.5, 0.3333, 0.1231], ["C", 0.6667, 0.6667, 0.1231], ["C", 0.8333, 0.0, 0.1231], ["C", 0.6667, 0.1667, 0.1231], ["C", 0.8333, 0.5, 0.1231], ["C", 0.0, 0.8333, 0.1231], ["C", 0.0, 0.3333, 0.1231], ["Si", 0.1667, 0.6667, 0.1641], ["Si", 0.3333, 0.0, 0.1641], ["Si", 0.1667, 0.1667, 0.1641], ["Si", 0.3333, 0.5, 0.1641], ["Si", 0.5, 0.8333, 0.1641], ["Si", 0.5, 0.3333, 0.1641], ["Si", 0.6667, 0.6667, 0.1641], ["Si", 0.8333, 0.0, 0.1641], ["Si", 0.6667, 0.1667, 0.1641], ["Si", 0.8333, 0.5, 0.1641], ["Si", 0.0, 0.8333, 0.1641], ["Si", 0.0, 0.3333, 0.1641], ["C", 1.0, 0.5, 0.1776], ["C", 0.1667, 0.8333, 0.1776], ["C", 0.0, 0.0, 0.1776], ["C", 0.1667, 0.3333, 0.1776], ["C", 0.3333, 0.6667, 0.1776], ["C", 0.3333, 0.1667, 0.1776], ["C", 0.5, 0.5, 0.1776], ["C", 0.6667, 0.8333, 0.1776], ["C", 0.5, 1.0, 0.1776], ["C", 0.6667, 0.3333, 0.1776], ["C", 0.8333, 0.6667, 0.1776], ["C", 0.8333, 0.1667, 0.1776], ["Si", 1.0, 0.5, 0.2187], ["Si", 0.1667, 0.8333, 0.2187], ["Si", 0.0, 0.0, 0.2187], ["Si", 0.1667, 0.3333, 0.2187], ["Si", 0.3333, 0.6667, 0.2187], ["Si", 0.3333, 0.1667, 0.2187], ["Si", 0.5, 0.5, 0.2187], ["Si", 0.6667, 0.8333, 0.2187], ["Si", 0.5, 1.0, 0.2187], ["Si", 0.6667, 0.3333, 0.2187], ["Si", 0.8333, 0.6667, 0.2187], ["Si", 0.8333, 0.1667, 0.2187], ["C", 0.1667, 0.6667, 0.2324], ["C", 0.3333, 0.0, 0.2324], ["C", 0.1667, 0.1667, 0.2324], ["C", 0.3333, 0.5, 0.2324], ["C", 0.5, 0.8333, 0.2324], ["C", 0.5, 0.3333, 0.2324], ["C", 0.6667, 0.6667, 0.2324], ["C", 0.8333, 0.0, 0.2324], ["C", 0.6667, 0.1667, 0.2324], ["C", 0.8333, 0.5, 0.2324], ["C", 0.0, 0.8333, 0.2324], ["C", 0.0, 0.3333, 0.2324], ["H", 0.1667, 0.6667, 0.2557], ["H", 0.3333, 0.0, 0.2557], ["H", 0.1667, 0.1667, 0.2557], ["H", 0.3333, 0.5, 0.2557], ["H", 0.5, 0.8333, 0.2557], ["H", 0.5, 0.3333, 0.2557], ["H", 0.6667, 0.6667, 0.2557], ["H", 0.8333, 0.0, 0.2557], ["H", 0.6667, 0.1667, 0.2557], ["H", 0.8333, 0.5, 0.2557], ["H", 0.0, 0.8333, 0.2557], ["H", 0.0, 0.3333, 0.2557], ["O", 0.5258, 0.6882, 0.9206], ["Ta", 0.0036, 0.6834, 0.6548], ["O", 0.8949, 0.5206, 0.683], ["Ta", 0.9032, 0.0983, 0.9348], ["O", 0.6078, 0.8472, 0.7375], ["O", 0.5232, 0.2846, 0.8499], ["O", 0.7159, 0.9491, 0.7962], ["Ta", 0.7393, 0.8316, 0.7617], ["O", 0.5021, 0.0304, 0.6311], ["O", 0.5915, 0.4663, 0.9182], ["O", 0.6616, 0.3283, 0.6309], ["O", 0.256, 0.3006, 0.829], ["O", 0.2057, 0.9701, 0.7372], ["O", 0.1819, 0.5527, 0.8924], ["Ta", 0.0334, 0.5718, 0.7178], ["O", 0.3481, 0.1621, 0.9095], ["O", 0.7835, 0.7533, 0.8], ["O", 0.9305, 0.3729, 0.8586], ["Ta", 0.559, 0.943, 0.8248], ["O", 0.8096, 0.9921, 0.6858], ["O", 0.4955, 0.4954, 0.9649], ["O", 0.8703, 0.5344, 0.7395], ["O", 0.3712, 0.8231, 0.9102], ["Sm", 0.7795, 0.5584, 0.7827], ["O", 0.0397, 0.6556, 0.7944], ["O", 0.4692, 0.9878, 0.7279], ["Sm", 0.1521, 0.9762, 0.9286], ["O", 0.9971, 0.4831, 0.9638], ["O", 0.6511, 0.1382, 0.8361], ["O", 0.8012, 0.6551, 0.9662], ["O", 0.0036, 0.5199, 0.632], ["O", 0.5322, 0.345, 0.6821], ["O", 0.4018, 0.8675, 0.8534], ["O", 0.8327, 0.7637, 0.9129], ["O", 0.1514, 0.7316, 0.6864], ["O", 0.1562, 0.2589, 0.7663], ["O", 0.6611, 0.8672, 0.8476], ["O", 0.5134, 0.9844, 0.9646], ["Sm", 0.0172, 0.1764, 0.7273], ["O", 0.0446, 0.4084, 0.7138], ["O", 0.6898, 0.3386, 0.963], ["O", 0.1047, 0.222, 0.6846], ["O", 0.7116, 0.2793, 0.8987], ["Sm", 0.1966, 0.5092, 0.9376], ["O", 0.5039, 0.8411, 0.6819], ["O", 0.6965, 0.6453, 0.7463], ["O", 0.5463, 0.3947, 0.7913], ["O", 0.2784, 0.3793, 0.9121], ["Ta", 0.8422, 0.9204, 0.8284], ["Ta", 0.4159, 0.2679, 0.8172], ["O", 0.6599, 0.693, 0.6769], ["Ta", 0.5302, 0.1846, 0.6586], ["Ta", 0.6442, 0.0033, 0.7103], ["O", 0.1502, 0.8223, 0.6303], ["Ta", 0.8267, 0.3753, 0.9315], ["O", 0.9541, 0.1247, 0.8427], ["O", 0.326, 0.1833, 0.9638], ["O", 0.1247, 0.8137, 0.8956], ["O", 0.8394, 0.1742, 0.6309], ["Ta", 0.0902, 0.2189, 0.8034], ["O", 0.9092, 0.9511, 0.7449], ["O", 0.8078, 0.436, 0.8196], ["Sm", 0.2317, 0.8693, 0.7791], ["O", 0.8461, 0.6771, 0.6307], ["O", 0.3251, 0.0835, 0.8034], ["O", 0.836, 0.1728, 0.9666], ["O", 0.6593, 0.8119, 0.9655], ["O", 0.1933, 0.7181, 0.7393], ["O", 0.1626, 0.8504, 0.9635], ["O", 0.3561, 0.1856, 0.6319], ["O", 0.1616, 0.3297, 0.9653], ["O", 0.3569, 0.5287, 0.6831], ["Sm", 0.0817, 0.3006, 0.8762], ["O", 0.6542, 0.1564, 0.683], ["O", 0.9731, 0.9822, 0.6315], ["O", 0.0319, 0.1001, 0.907], ["O", 0.6701, 0.8299, 0.6313], ["O", 0.9051, 0.8314, 0.8562], ["Ta", 0.026, 0.5173, 0.8222], ["O", 0.1632, 0.3456, 0.6313], ["Ta", 0.2886, 0.913, 0.7101], ["Ta", 0.6696, 0.6509, 0.9369], ["O", 0.2134, 0.5964, 0.8386], ["O", 0.4263, 0.8795, 0.7948], ["O", 0.0094, 0.017, 0.8007], ["O", 0.9832, 0.0096, 0.9627], ["O", 0.3466, 0.679, 0.6307], ["Ta", 0.3984, 0.3247, 0.9301], ["O", 0.7965, 0.1396, 0.7317], ["O", 0.9366, 0.7919, 0.6799], ["O", 0.9595, 0.2962, 0.9192], ["O", 0.4839, 0.515, 0.6321], ["O", 0.0416, 0.6673, 0.8538], ["Ta", 0.4758, 0.6803, 0.6603], ["O", 0.3469, 0.05, 0.6805], ["O", 0.0221, 0.3551, 0.8035], ["O", 0.7611, 0.5219, 0.8682], ["Sm", 0.9875, 0.3145, 0.6618], ["Ta", 0.2335, 0.728, 0.8734], ["Ta", 0.7267, 0.3253, 0.8562], ["O", 0.9054, 0.5528, 0.9159], ["Ta", 0.8285, 0.8691, 0.6603], ["O", 0.7142, 0.9877, 0.9207], ["Ta", 0.9128, 0.6942, 0.8814], ["Sm", 0.7063, 0.5465, 0.7027], ["O", 0.3569, 0.6913, 0.9647], ["Ta", 0.5152, 0.8521, 0.9356], ["Sm", 0.3145, 0.3211, 0.6636]]}, "structure_after_r2scan": {"lattice_angstrom": [[9.228, 5.328, 0.0], [-9.228, 5.328, 0.0], [0.0, 0.0, 46.046]], "sites_fractional": [["Si", 0.0008, 0.5017, 0.5942], ["Si", 0.1667, 0.8343, 0.5939], ["Si", 0.9964, 0.9981, 0.5954], ["Si", 0.164, 0.3354, 0.596], ["Si", 0.3345, 0.6686, 0.5948], ["Si", 0.3374, 0.169, 0.5959], ["Si", 0.4963, 0.5025, 0.5965], ["Si", 0.6674, 0.8346, 0.5946], ["Si", 0.5013, 0.0039, 0.5952], ["Si", 0.6664, 0.3328, 0.5948], ["Si", 0.8332, 0.6664, 0.5941], ["Si", 0.8313, 0.1664, 0.595], ["C", 0.1678, 0.6681, 0.5813], ["C", 0.3329, 0.0008, 0.5817], ["C", 0.1664, 0.1667, 0.5834], ["C", 0.3312, 0.5005, 0.5815], ["C", 0.5014, 0.8361, 0.5819], ["C", 0.5008, 0.3372, 0.582], ["C", 0.666, 0.6666, 0.582], ["C", 0.8328, 0.0002, 0.5812], ["C", 0.6665, 0.1677, 0.5808], ["C", 0.8332, 0.5002, 0.5815], ["C", 0.9997, 0.834, 0.5811], ["C", 0.9989, 0.3346, 0.5815], ["Si", 0.167, 0.6666, 0.5403], ["Si", 0.3333, 0.0003, 0.5406], ["Si", 0.1666, 0.1666, 0.5413], ["Si", 0.3327, 0.4997, 0.5407], ["Si", 0.5006, 0.8341, 0.5407], ["Si", 0.5, 0.3343, 0.5409], ["Si", 0.6662, 0.6661, 0.5407], ["Si", 0.8331, 0.9998, 0.5405], ["Si", 0.6665, 0.1667, 0.5404], ["Si", 0.833, 0.4996, 0.5404], ["Si", 0.9999, 0.8336, 0.5403], ["Si", 0.9999, 0.3337, 0.5406], ["C", 0.1667, 0.5, 0.5269], ["C", 0.3333, 0.8333, 0.5269], ["C", 0.1667, 1.0, 0.5269], ["C", 0.3333, 0.3333, 0.5269], ["C", 0.5, 0.6667, 0.5269], ["C", 0.5, 0.1667, 0.5269], ["C", 0.6667, 0.5, 0.5269], ["C", 0.8333, 0.8333, 0.5269], ["C", 0.6667, 1.0, 0.5269], ["C", 0.8333, 0.3333, 0.5269], ["C", 0.0, 0.6667, 0.5269], ["C", 0.0, 0.1667, 0.5269], ["Si", 0.1667, 0.5, 0.4858], ["Si", 0.3333, 0.8333, 0.4858], ["Si", 0.1667, 1.0, 0.4858], ["Si", 0.3333, 0.3333, 0.4858], ["Si", 0.5, 0.6667, 0.4858], ["Si", 0.5, 0.1667, 0.4858], ["Si", 0.6667, 0.5, 0.4858], ["Si", 0.8333, 0.8333, 0.4858], ["Si", 0.6667, 1.0, 0.4858], ["Si", 0.8333, 0.3333, 0.4858], ["Si", 0.0, 0.6667, 0.4858], ["Si", 0.0, 0.1667, 0.4858], ["C", 0.1667, 0.6667, 0.4721], ["C", 0.3333, 0.0, 0.4721], ["C", 0.1667, 0.1667, 0.4721], ["C", 0.3333, 0.5, 0.4721], ["C", 0.5, 0.8333, 0.4721], ["C", 0.5, 0.3333, 0.4721], ["C", 0.6667, 0.6667, 0.4721], ["C", 0.8333, 0.0, 0.4721], ["C", 0.6667, 0.1667, 0.4721], ["C", 0.8333, 0.5, 0.4721], ["C", 0.0, 0.8333, 0.4721], ["C", 0.0, 0.3333, 0.4721], ["Si", 0.1667, 0.6667, 0.4311], ["Si", 0.3333, 0.0, 0.4311], ["Si", 0.1667, 0.1667, 0.4311], ["Si", 0.3333, 0.5, 0.4311], ["Si", 0.5, 0.8333, 0.4311], ["Si", 0.5, 0.3333, 0.4311], ["Si", 0.6667, 0.6667, 0.4311], ["Si", 0.8333, 0.0, 0.4311], ["Si", 0.6667, 0.1667, 0.4311], ["Si", 0.8333, 0.5, 0.4311], ["Si", 0.0, 0.8333, 0.4311], ["Si", 0.0, 0.3333, 0.4311], ["C", 1.0, 0.5, 0.4176], ["C", 0.1667, 0.8333, 0.4176], ["C", 0.0, 0.0, 0.4176], ["C", 0.1667, 0.3333, 0.4176], ["C", 0.3333, 0.6667, 0.4176], ["C", 0.3333, 0.1667, 0.4176], ["C", 0.5, 0.5, 0.4176], ["C", 0.6667, 0.8333, 0.4176], ["C", 0.5, 1.0, 0.4176], ["C", 0.6667, 0.3333, 0.4176], ["C", 0.8333, 0.6667, 0.4176], ["C", 0.8333, 0.1667, 0.4176], ["Si", 1.0, 0.5, 0.3764], ["Si", 0.1667, 0.8333, 0.3764], ["Si", 0.0, 0.0, 0.3764], ["Si", 0.1667, 0.3333, 0.3764], ["Si", 0.3333, 0.6667, 0.3764], ["Si", 0.3333, 0.1667, 0.3764], ["Si", 0.5, 0.5, 0.3764], ["Si", 0.6667, 0.8333, 0.3764], ["Si", 0.5, 1.0, 0.3764], ["Si", 0.6667, 0.3333, 0.3764], ["Si", 0.8333, 0.6667, 0.3764], ["Si", 0.8333, 0.1667, 0.3764], ["C", 0.1667, 0.6667, 0.3627], ["C", 0.3333, 0.0, 0.3627], ["C", 0.1667, 0.1667, 0.3627], ["C", 0.3333, 0.5, 0.3627], ["C", 0.5, 0.8333, 0.3627], ["C", 0.5, 0.3333, 0.3627], ["C", 0.6667, 0.6667, 0.3627], ["C", 0.8333, 0.0, 0.3627], ["C", 0.6667, 0.1667, 0.3627], ["C", 0.8333, 0.5, 0.3627], ["C", 0.0, 0.8333, 0.3627], ["C", 0.0, 0.3333, 0.3627], ["H", 0.1667, 0.6667, 0.3395], ["H", 0.3333, 0.0, 0.3395], ["H", 0.1667, 0.1667, 0.3395], ["H", 0.3333, 0.5, 0.3395], ["H", 0.5, 0.8333, 0.3395], ["H", 0.5, 0.3333, 0.3395], ["H", 0.6667, 0.6667, 0.3395], ["H", 0.8333, 0.0, 0.3395], ["H", 0.6667, 0.1667, 0.3395], ["H", 0.8333, 0.5, 0.3395], ["H", 0.0, 0.8333, 0.3395], ["H", 0.0, 0.3333, 0.3395], ["Si", 0.0021, 0.4973, 0.9998], ["Si", 0.166, 0.833, 0.9986], ["Si", 0.9972, 0.9979, 0.0], ["Si", 0.1593, 0.324, 0.0001], ["Si", 0.3403, 0.6738, 0.0007], ["Si", 0.3332, 0.1666, 0.9997], ["Si", 0.4983, 0.4969, 0.0001], ["Si", 0.6664, 0.828, 0.0012], ["Si", 0.5032, 0.9984, 0.9997], ["Si", 0.6707, 0.3334, 0.999], ["Si", 0.8302, 0.6639, 0.001], ["Si", 0.8323, 0.1684, 0.0014], ["C", 0.1683, 0.6669, 0.0127], ["C", 0.3351, 0.9998, 0.0124], ["C", 0.1656, 0.1622, 0.0138], ["C", 0.3303, 0.4978, 0.0123], ["C", 0.504, 0.8349, 0.0148], ["C", 0.5019, 0.3321, 0.0128], ["C", 0.6639, 0.6623, 0.0148], ["C", 0.832, 0.9992, 0.0134], ["C", 0.6656, 0.1667, 0.0137], ["C", 0.8355, 0.4992, 0.0132], ["C", 0.9984, 0.832, 0.0131], ["C", 0.9992, 0.3318, 0.0148], ["Si", 0.1667, 0.6666, 0.0542], ["Si", 0.3337, 0.0, 0.054], ["Si", 0.1662, 0.1655, 0.0547], ["Si", 0.3324, 0.4995, 0.0542], ["Si", 0.5007, 0.8337, 0.0552], ["Si", 0.5007, 0.333, 0.0543], ["Si", 0.6657, 0.6656, 0.0551], ["Si", 0.8331, 0.9998, 0.0547], ["Si", 0.6661, 0.1668, 0.0547], ["Si", 0.8337, 0.4995, 0.0545], ["Si", 0.9998, 0.8333, 0.0544], ["Si", 1.0, 0.3333, 0.0551], ["C", 0.1667, 0.5, 0.0682], ["C", 0.3333, 0.8333, 0.0682], ["C", 0.1667, 1.0, 0.0682], ["C", 0.3333, 0.3333, 0.0682], ["C", 0.5, 0.6667, 0.0682], ["C", 0.5, 0.1667, 0.0682], ["C", 0.6667, 0.5, 0.0682], ["C", 0.8333, 0.8333, 0.0682], ["C", 0.6667, 1.0, 0.0682], ["C", 0.8333, 0.3333, 0.0682], ["C", 0.0, 0.6667, 0.0682], ["C", 0.0, 0.1667, 0.0682], ["Si", 0.1667, 0.5, 0.1094], ["Si", 0.3333, 0.8333, 0.1094], ["Si", 0.1667, 1.0, 0.1094], ["Si", 0.3333, 0.3333, 0.1094], ["Si", 0.5, 0.6667, 0.1094], ["Si", 0.5, 0.1667, 0.1094], ["Si", 0.6667, 0.5, 0.1094], ["Si", 0.8333, 0.8333, 0.1094], ["Si", 0.6667, 1.0, 0.1094], ["Si", 0.8333, 0.3333, 0.1094], ["Si", 0.0, 0.6667, 0.1094], ["Si", 0.0, 0.1667, 0.1094], ["C", 0.1667, 0.6667, 0.1231], ["C", 0.3333, 0.0, 0.1231], ["C", 0.1667, 0.1667, 0.1231], ["C", 0.3333, 0.5, 0.1231], ["C", 0.5, 0.8333, 0.1231], ["C", 0.5, 0.3333, 0.1231], ["C", 0.6667, 0.6667, 0.1231], ["C", 0.8333, 0.0, 0.1231], ["C", 0.6667, 0.1667, 0.1231], ["C", 0.8333, 0.5, 0.1231], ["C", 0.0, 0.8333, 0.1231], ["C", 0.0, 0.3333, 0.1231], ["Si", 0.1667, 0.6667, 0.1641], ["Si", 0.3333, 0.0, 0.1641], ["Si", 0.1667, 0.1667, 0.1641], ["Si", 0.3333, 0.5, 0.1641], ["Si", 0.5, 0.8333, 0.1641], ["Si", 0.5, 0.3333, 0.1641], ["Si", 0.6667, 0.6667, 0.1641], ["Si", 0.8333, 0.0, 0.1641], ["Si", 0.6667, 0.1667, 0.1641], ["Si", 0.8333, 0.5, 0.1641], ["Si", 0.0, 0.8333, 0.1641], ["Si", 0.0, 0.3333, 0.1641], ["C", 1.0, 0.5, 0.1776], ["C", 0.1667, 0.8333, 0.1776], ["C", 0.0, 0.0, 0.1776], ["C", 0.1667, 0.3333, 0.1776], ["C", 0.3333, 0.6667, 0.1776], ["C", 0.3333, 0.1667, 0.1776], ["C", 0.5, 0.5, 0.1776], ["C", 0.6667, 0.8333, 0.1776], ["C", 0.5, 1.0, 0.1776], ["C", 0.6667, 0.3333, 0.1776], ["C", 0.8333, 0.6667, 0.1776], ["C", 0.8333, 0.1667, 0.1776], ["Si", 1.0, 0.5, 0.2187], ["Si", 0.1667, 0.8333, 0.2187], ["Si", 0.0, 0.0, 0.2187], ["Si", 0.1667, 0.3333, 0.2187], ["Si", 0.3333, 0.6667, 0.2187], ["Si", 0.3333, 0.1667, 0.2187], ["Si", 0.5, 0.5, 0.2187], ["Si", 0.6667, 0.8333, 0.2187], ["Si", 0.5, 1.0, 0.2187], ["Si", 0.6667, 0.3333, 0.2187], ["Si", 0.8333, 0.6667, 0.2187], ["Si", 0.8333, 0.1667, 0.2187], ["C", 0.1667, 0.6667, 0.2324], ["C", 0.3333, 0.0, 0.2324], ["C", 0.1667, 0.1667, 0.2324], ["C", 0.3333, 0.5, 0.2324], ["C", 0.5, 0.8333, 0.2324], ["C", 0.5, 0.3333, 0.2324], ["C", 0.6667, 0.6667, 0.2324], ["C", 0.8333, 0.0, 0.2324], ["C", 0.6667, 0.1667, 0.2324], ["C", 0.8333, 0.5, 0.2324], ["C", 0.0, 0.8333, 0.2324], ["C", 0.0, 0.3333, 0.2324], ["H", 0.1667, 0.6667, 0.2557], ["H", 0.3333, 0.0, 0.2557], ["H", 0.1667, 0.1667, 0.2557], ["H", 0.3333, 0.5, 0.2557], ["H", 0.5, 0.8333, 0.2557], ["H", 0.5, 0.3333, 0.2557], ["H", 0.6667, 0.6667, 0.2557], ["H", 0.8333, 0.0, 0.2557], ["H", 0.6667, 0.1667, 0.2557], ["H", 0.8333, 0.5, 0.2557], ["H", 0.0, 0.8333, 0.2557], ["H", 0.0, 0.3333, 0.2557], ["O", 0.5294, 0.6851, 0.9207], ["Ta", 0.0078, 0.6745, 0.654], ["O", 0.9097, 0.5058, 0.6824], ["Ta", 0.9207, 0.1045, 0.9366], ["O", 0.6151, 0.8386, 0.7362], ["O", 0.5315, 0.2629, 0.8515], ["O", 0.7206, 0.9327, 0.7955], ["Ta", 0.7399, 0.8137, 0.7611], ["O", 0.504, 0.0232, 0.6303], ["O", 0.6077, 0.4678, 0.9177], ["O", 0.6641, 0.3232, 0.6304], ["O", 0.2611, 0.2831, 0.8321], ["O", 0.2138, 0.9601, 0.7353], ["O", 0.1984, 0.5427, 0.8929], ["Ta", 0.0469, 0.5657, 0.7175], ["O", 0.3712, 0.1529, 0.9093], ["O", 0.7902, 0.7381, 0.7992], ["O", 0.938, 0.3524, 0.8591], ["Ta", 0.5687, 0.9275, 0.8241], ["O", 0.8066, 0.9816, 0.6842], ["O", 0.4974, 0.4913, 0.9641], ["O", 0.8859, 0.5382, 0.7386], ["O", 0.3862, 0.8229, 0.9091], ["Sm", 0.7827, 0.5372, 0.783], ["O", 0.046, 0.6295, 0.7943], ["O", 0.4843, 0.9931, 0.7282], ["Sm", 0.1605, 0.9685, 0.9282], ["O", 0.0038, 0.4821, 0.9642], ["O", 0.6612, 0.1193, 0.8371], ["O", 0.8068, 0.6557, 0.9659], ["O", 0.0021, 0.5153, 0.6307], ["O", 0.536, 0.3345, 0.6812], ["O", 0.4036, 0.8445, 0.8513], ["O", 0.8378, 0.7517, 0.9112], ["O", 0.1556, 0.7257, 0.6855], ["O", 0.1857, 0.2478, 0.7692], ["O", 0.6649, 0.843, 0.8462], ["O", 0.5186, 0.987, 0.9642], ["Sm", 0.0311, 0.1637, 0.7297], ["O", 0.0555, 0.4012, 0.7167], ["O", 0.6883, 0.3369, 0.9628], ["O", 0.0986, 0.2055, 0.6853], ["O", 0.7219, 0.2674, 0.9003], ["Sm", 0.2182, 0.5042, 0.9388], ["O", 0.4948, 0.8368, 0.6825], ["O", 0.6874, 0.6248, 0.7467], ["O", 0.5449, 0.3732, 0.7929], ["O", 0.2968, 0.3647, 0.9135], ["Ta", 0.8488, 0.9009, 0.8284], ["Ta", 0.4203, 0.2505, 0.8197], ["O", 0.6531, 0.6858, 0.6761], ["Ta", 0.5348, 0.1758, 0.6577], ["Ta", 0.6515, 0.9981, 0.7101], ["O", 0.1497, 0.8174, 0.6299], ["Ta", 0.8363, 0.3663, 0.9337], ["O", 0.9636, 0.1019, 0.8427], ["O", 0.3303, 0.1781, 0.9638], ["O", 0.1328, 0.799, 0.8944], ["O", 0.8317, 0.1633, 0.6296], ["Ta", 0.1005, 0.2013, 0.8046], ["O", 0.9079, 0.9226, 0.7428], ["O", 0.8132, 0.41, 0.8203], ["Sm", 0.2358, 0.8552, 0.7789], ["O", 0.8471, 0.6712, 0.6305], ["O", 0.3248, 0.0679, 0.8054], ["O", 0.8337, 0.1793, 0.9658], ["O", 0.6608, 0.808, 0.9655], ["O", 0.2142, 0.714, 0.7374], ["O", 0.1641, 0.8396, 0.9639], ["O", 0.3592, 0.1778, 0.6312], ["O", 0.1385, 0.3014, 0.9651], ["O", 0.3481, 0.5263, 0.6824], ["Sm", 0.1046, 0.2936, 0.8758], ["O", 0.666, 0.1514, 0.6816], ["O", 0.9707, 0.9752, 0.6311], ["O", 0.0398, 0.095, 0.9078], ["O", 0.6684, 0.8248, 0.6309], ["O", 0.9153, 0.81, 0.8547], ["Ta", 0.0304, 0.4928, 0.8226], ["O", 0.1558, 0.3373, 0.6314], ["Ta", 0.3033, 0.9042, 0.7093], ["Ta", 0.676, 0.6498, 0.9365], ["O", 0.2174, 0.5682, 0.8392], ["O", 0.4402, 0.8729, 0.7936], ["O", 0.0055, 0.0003, 0.798], ["O", 0.9844, 0.0013, 0.9635], ["O", 0.3453, 0.6776, 0.6302], ["Ta", 0.4214, 0.3145, 0.9304], ["O", 0.8064, 0.1333, 0.7311], ["O", 0.9273, 0.7713, 0.6798], ["O", 0.9735, 0.2966, 0.9196], ["O", 0.4822, 0.5133, 0.6318], ["O", 0.048, 0.6441, 0.8538], ["Ta", 0.4712, 0.6773, 0.6602], ["O", 0.3542, 0.0401, 0.6796], ["O", 0.0259, 0.3309, 0.8028], ["O", 0.7699, 0.5034, 0.868], ["Sm", 0.9688, 0.2985, 0.6634], ["Ta", 0.2418, 0.7126, 0.8732], ["Ta", 0.7345, 0.3056, 0.858], ["O", 0.9126, 0.5405, 0.9158], ["Ta", 0.8262, 0.8569, 0.6594], ["O", 0.7296, 0.989, 0.9223], ["Ta", 0.9204, 0.6756, 0.8818], ["Sm", 0.7138, 0.5408, 0.7016], ["O", 0.366, 0.6987, 0.9651], ["Ta", 0.527, 0.8554, 0.936], ["Sm", 0.3125, 0.3122, 0.6636]]}, "definitions": "The barrier for holes is the channel's valence edge less the insulator's, and that for electrons is the insulator's conduction edge less the channel's. By our own rule, the glass's valence edge passes over one filled level for every 20 anions, which in oxides usually puts it 0.2 to 0.7 eV under the highest, and with nitrogen can put it further. Its conduction edge passes over up to as many empty levels that are spread over fewer than ten atoms.", "run_times": ["r²SCAN and HSE06 on the channel's crystal in our DFT code (8 atoms): 8 s on 16 vCPUs (Intel Xeon).", "melt, quench and vibrations of the glass with PET-MAD, 6 runs (96 atoms): 1,750 to 2,171 s each on 4 vCPUs (AMD EPYC).", "r²SCAN relaxation of the glass in our DFT code, 6 runs (96 atoms): 201 to 700 s each on 16 vCPUs (AMD EPYC, Intel Xeon).", "levels of the glass in our DFT code, once with HSE06 and twice with dielectric-dependent PBE0, 6 runs (96 atoms): 224 to 387 s each on 16 vCPUs (AMD EPYC).", "melt and quench of the insulator on the channel with PET-MAD, 10 runs (276 atoms): 1,182 to 1,831 s each on 16 vCPUs (AMD EPYC).", "r²SCAN relaxation of the stack in our DFT code, 10 runs (372 atoms): 240 to 470 s each on 16 vCPUs (AMD EPYC, Intel Xeon)."]}